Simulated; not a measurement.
{"film": "hydrogenated amorphous silicon carbide (SiC:H) with 42% H", "gas": "Cl₂", "method": "Plane-wave PAW DFT in VASP 6.6.1, at Γ, in fixed periodic cells with one neutral molecule or atom of the gas. The learned potential PET-MAD-S 1.6, with D3, proposed the sites and paths, and chose the optimiser's steps. Any structure here was then relaxed on r²SCAN+rVV10's own forces, with a cutoff of 400 eV and VASP's standard PAW datasets for most non-metals. Those settings also gave the vibrations, and leave multiple bonds such as N₂'s about 1% too long. Energies are single points at those structures, with more accurate datasets and a cutoff of 600 eV, in r²SCAN+rVV10, rev-vdW-DF2, PBE0-D3(BJ) and r²SCAN. The last lacks long-range dispersion, and any of them may prefer another site or path than the first's. Spin is assumed to be absent. Energies have no zero-point or thermal term, unless they say so.", "cells": "The film is modelled by 5 periodic cells, with no surface, which were chosen from 12 for a low energy and a wide gap. Each was built from chosen groups, with no dangling bond, by Wooten, Winer and Weaire's bond switching on our own rough springs, at a chosen 1.95 g/cm³, so its chemistry is assumed, and a deposited film has more defects. The learned potential PET-MAD-S 1.6 then relaxed each, with or without a brief anneal, and kept whichever of 70 or more local disturbances lowered it, and r²SCAN+rVV10 relaxed it to zero stress. This case tried 5 of them, with their atoms relaxed again in VASP.", "check_against_measurements": "This case has no verdict of its own. r²SCAN+rVV10's medians, with zero-point energy, were compared with measurements by marks that were set beforehand. Plain, melt-quenched amorphous SiO₂ passes, against silica glass. For He, Ne, H₂, O₂, Ar and N₂ the barriers to diffusion are off by 0.11 eV (14%) on average, and the permeabilities, at 200 to 1,000 °C, by a factor of 5. With Kr too, the permeabilities' activation energies are off by 0.16 eV (19%). Ar's barriers are too high, and O₂'s and N₂'s too low. SiO₂ of ordinary density that was built by bond switching is too open: its permeabilities are about 30 times too high, and their activation energies just miss their mark of 25%. A looser set of four barriers to diffusion, whose real films may differ from these cells, is off by 44%, and misses its mark of 35%. He's in amorphous ZrSiO₄ is within 1%, and water's is too low by under 10% in SiO₂ and by about a quarter in porous SiCOH, but H₂'s in hydrogenated carbon is six times too high. Against membranes that probably have pores or defects, with no mark, the activation energies of He and H₂ in SiC:H are six to eight times too high, and in the most methylated SiCOH, He's is about 20% too high and CO₂'s a third of the measured one. So a deposited film may pass a gas far more easily than these cells do.", "known_errors": "These are of the barrier to permeation in r²SCAN+rVV10, with percentages of the values' mean size. A case's cells scatter by 0.42 eV (37%) on average, as a standard deviation, so a median of five is itself rough. In cells of 22 films, nearly all of light elements, eight k-points or single points in a second code (our DFT code) each moved it by under 0.01 eV (under 1%) on average. Relaxing at the final settings moved it by 0.02 eV (1%), mostly through one cell that fell by a fifth. In the learned potential, eight copies of the cell with one molecule lowered it by 0.04 eV (3%) on average, and by up to 0.12 eV, in the 20 that converged. A harder search from another seed gave the same value, to 0.03 eV, in 24 of 28 cells, a lower one in two, a higher one in one, and no path in one. ", "film_alone": {"atoms_in_a_cell": {"Si": 40, "C": 44, "H": 60}, "density_g_per_cm3": 1.96, "median_gap_at_Γ_eV": {"r²SCAN+rVV10": 3.07, "rev-vdW-DF2": 2.79, "PBE0-D3(BJ)": 4.47, "r²SCAN": 3.1}}, "definitions": "A cell's path is the lowest that was found on which the gas can go on without end, in any one direction, through the periodic film. A window is a narrow place between two voids, and a top is a maximum of the energy along a path. The barrier to permeation is the highest top's energy minus the free gas's, and is negative where the whole path lies below that. The barrier to diffusion is that top's energy minus the cell's lowest site's, for a gas that has come to equilibrium among the sites. The gas has to stay whole, with no new covalent bond, though it may bind to a metal's ion, and H₂O, NH₃, HF and H₂ to any cation. Nothing here includes pinholes, cracks, grain boundaries, pores wider than a cell or transport after a reaction, any of which can carry far more in a real film.", "cells_with_a_value": 0, "doubts": ["Some of these results are doubtful; see the notes after them."], "notes_on_the_results": {"doubts": ["The gas broke up or bonded to the film in 409 of the learned potential's 470 relaxations to a site, and in r²SCAN+rVV10's runs at 5 of 9 sites and tops. Those runs are left out. Many starts force it into tight places, so that share isn't a likelihood. Such a reaction could hold it more tightly, or carry it through in another form. A path also has to go round any hop in which it reacts, which can make the barrier far higher.", "There is no value in cell 1. The learned potential found no endless path on which the gas that it was shown stays whole, so DFT had none to try.", "There is no value in cells 2, 3, 4 and 5. The gas that the learned potential was shown reacted in at least four fifths of its first relaxations, so no path was searched for."]}, "run_times": ["r²SCAN+rVV10 relaxation and vibrations of the free gas, in VASP (2 atoms): 328 s on 16 vCPUs (AMD EPYC).", "single points in r²SCAN+rVV10, then rev-vdW-DF2, then r²SCAN, then PBE0-D3(BJ), in VASP, 9 runs (2 to 146 atoms): 321 to 1,477 s each on 16 vCPUs (AMD EPYC, Intel Xeon).", "r²SCAN+rVV10 relaxation of the film alone, in VASP, 5 runs (144 atoms): 176 to 213 s each on 16 vCPUs (AMD EPYC, Intel Xeon).", "the search for sites and paths with the learned potential PET-MAD-S 1.6, 5 runs (146 atoms): 685 to 1,527 s each on 16 vCPUs (AMD EPYC).", "r²SCAN+rVV10 relaxation of the gas at a site, in VASP, 9 runs (146 atoms): 203 to 723 s each on 16 vCPUs (AMD EPYC, Intel Xeon).", "single points in r²SCAN+rVV10, in VASP, 3 runs (144 atoms): 188 to 269 s each on 16 vCPUs (AMD EPYC).", "r²SCAN+rVV10 vibrations of the gas in the held film, in VASP, 3 runs (146 atoms): 719 to 1,129 s each on 16 vCPUs (AMD EPYC, Intel Xeon)."]}